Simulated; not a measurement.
{"formula": "Ni5Ge", "space_group": "Cmme", "property": "orbital make-up of the electronic states", "method": {"name": "r²SCAN, with Löwdin's projections of the states", "program": "our DFT code", "known_error": "In our tests on 61 crystals, our DFT code and VASP agreed within 0.05 eV on a centre and 1 point on a share nine times in ten, but another choice of orbitals often changes a share by 10 to 60% of itself, and typically moves a centre by 0.1 eV, or by 0.3 for an early metal's d and 0.7 for a metal's p."}, "notes": ["Our DFT code projects the states on free atoms' orbitals, made orthogonal by Löwdin's method, and our own script averages over energy, so counts and shares are approximate.", "A shell's centre is the mean energy of the middle 80% of its filled states, over all its element's atoms, and its marks are the means around their 10% and 90% points. Its count includes its share of the bonds, so a formally empty shell has one too.", "Energies are from the Fermi level, and states are counted down to −12 eV, or −17 for Ge 4s and Ge 4p. A shell may have gaps between its marks, so its centre is a mean and needn't be a level. Weight in a distant band can pull a mark far out, and the centre too.", "Densities of states are of both spins, and are converged to about 5%, except beside narrow peaks and in dips. Those at the Fermi level are averaged over about 0.1 eV, so beside a steep edge they take in its tail.", "The rest of the states lies in shells that aren't named, such as most elements' outer s, or in no orbital, as between the atoms. Most metals' empty p shells aren't projected on, so their neighbours' counts and shares take in part of that weight.", "The remaining notes are on the crystal's structure and ground state.", "r²SCAN can give a metal moments that are too large, or that the real one lacks, and can choose the wrong order."], "values": {"filled_shells": {"Ni 3d": {"electrons_per_atom": 8.9, "centre_eV": -2.13, "lower_mark_eV": -4.1, "upper_mark_eV": -0.6}, "Ge 4s": {"electrons_per_atom": 1.5, "centre_eV": -10.12, "lower_mark_eV": -11.7, "upper_mark_eV": -4.6}, "Ge 4p": {"electrons_per_atom": 3.2, "centre_eV": -4.97, "lower_mark_eV": -7.2, "upper_mark_eV": -1.9}}, "states_at_the_fermi_level_per_eV_per_atom": 0.95, "mean_states_per_eV_per_atom_in_ranges_from_the_fermi_level": {"−1.5 to 0 eV": 1.83, "−0.3 to 0 eV": 1.09, "0 to 0.3 eV": 0.84, "0 to 1.5 eV": 0.52}, "shares_at_the_fermi_level_percent": {"Ni 3d": 91, "Ge 4p": 3, "Ge 4s": 1, "the rest": 5}, "states_at_the_fermi_level_per_eV_per_atom_of_its_element": {"Ni 3d": 1.03, "Ge 4s": 0.052, "Ge 4p": 0.18}}, "structure": {"cell": {"a": 5, "b": 6.884, "c": 7.583}, "sites": [["Ni", "4a", 0.25, 0, 0], ["Ni", "4g", 0, 0.25, 0.1728], ["Ni", "4g", 0, 0.25, 0.4992], ["Ni", "8l", 0.25, 0, 0.3366], ["Ge", "4g", 0, 0.25, 0.8337]], "relaxed_in": "r²SCAN", "starting_structure": "a calculated one, made by putting other elements into a structure from the Materials Project or the Crystallography Open Database and relaxing it with the learned potential PET-OMat"}, "ground_state": {"method": "r²SCAN", "program": "our DFT code", "energy_above_hull_meV_per_atom": 41, "magnetic_order": "antiferromagnetic"}, "notes_on_the_results": {"notes": ["Within 1.5 eV of the Fermi level the density of states, per eV and atom and averaged over about 0.1 eV, is highest (2.44) at −1.20 eV. Within 1.5 eV of the Fermi level it is lowest (0.31) at the upper end of that range."]}, "run_times": {"this_property": ["Our DFT code, r²SCAN single point with density of states (24 atoms, 243 k-points, 1,280-point k-mesh for the density of states, spin-polarised): 2.9 min on 16 vCPUs (AMD EPYC)."]}}